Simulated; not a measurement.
{"formula": "C9H4N2O4Pb", "space_group": "P2_1/c", "property": "band gap", "method": {"name": "HSE06, without phonons or spin–orbit coupling, but for the values that name the coupling", "program": "dft", "known_error": "In our tests on crystals other than halides to which it gave 4 to 6 eV, HSE06 missed 14 measured band gaps by 0.4 eV on average, nearly always too narrow, and 28 edges of absorption by as much, either way."}, "notes": ["The change that spin–orbit coupling makes to the gap is from HSE06 made self-consistent with it.", "Coordinates of k are in the reciprocal axes of the conventional cell."], "structure": {"cell": {"a": 13.052, "b": 9.532, "c": 6.658, "beta": 100.77}, "sites": [["Pb", "4e", 0.1232, 0.1303, 0.1776], ["C", "4e", 0.1018, 0.0239, 0.6944], ["C", "4e", 0.171, 0.7202, 0.2277], ["C", "4e", 0.1912, 0.5773, 0.2378], ["C", "4e", 0.2562, 0.6893, 0.761], ["C", "4e", 0.2944, 0.5246, 0.2864], ["C", "4e", 0.3135, 0.1289, 0.8272], ["C", "4e", 0.3586, 0.742, 0.8006], ["C", "4e", 0.3615, 0.512, 0.799], ["C", "4e", 0.3793, 0.6153, 0.3159], ["O", "4e", 0.0401, 0.0286, 0.8203], ["O", "4e", 0.0923, 0.1003, 0.538], ["O", "4e", 0.2421, 0.1972, 0.8946], ["O", "4e", 0.3974, 0.1819, 0.8017], ["N", "4e", 0.2611, 0.5446, 0.7625], ["N", "4e", 0.4232, 0.6265, 0.8249], ["H", "4e", 0.0918, 0.7605, 0.1937], ["H", "4e", 0.3903, 0.0952, 0.3075], ["H", "4e", 0.4581, 0.5758, 0.3592], ["H", "4e", 0.5014, 0.6305, 0.8153]], "relaxed_in": "r²SCAN+rVV10", "starting_structure": "a measured one from the Crystallography Open Database"}, "values": {"band_gap_eV": 4.05, "gap_type": "direct", "valence_top_at": "Γ", "conduction_bottom_at": "Γ", "least_direct_gap_eV": 4.05, "band_gap_with_spin_orbit_eV": 3.99, "least_direct_gap_with_spin_orbit_eV": 3.99}, "ground_state": {"method": "r²SCAN+rVV10", "program": "dft", "energy_above_hull_meV_per_atom": 168, "band_gap_eV": 3.32, "band_gap_with_spin_orbit_eV": 3.27, "magnetic_order": "none"}, "notes_on_the_results": {"notes": ["The conduction bands are as low at a point near k = (0.5, 0.17, 0), to within 0.01 eV."]}, "run_times": {"this_property": ["HSE06 single point with band energies (80 atoms, 6 k-points, bands at 7 k-points): 34 s on 32 vCPUs (AMD EPYC).", "HSE06 single point with band energies (80 atoms, 4 k-points, bands at 2 k-points): 38 s on 16 vCPUs (AMD EPYC).", "HSE06+SOC single point with band energies (80 atoms, 4 k-points, bands at 2 k-points): 2.4 min on 32 vCPUs (AMD EPYC).", "Together these used 1.7 vCPU-hours."]}}